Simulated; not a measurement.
{"formula": "YAgCr2O8", "space_group": "I-4", "property": "electric field gradients and quadrupole couplings", "method": {"name": "r²SCAN", "program": "dft", "known_error": "In our tests on 74 crystals, 83 quadrupole couplings of various elements lay typically 10% from the measured ones, and within 25% four times in five, though small ones can be far off."}, "notes": ["The gradients are for atoms at rest. Vzz is the tensor's principal value of largest size. A coupling is the size of eQVzz/h, for the isotope's tabulated quadrupole moment Q (Stone, IAEA, INDC(NDS)-0833, 2021). A site's number counts its element's sites in the structure's order.", "The remaining notes are on the crystal's structure and ground state.", "The gap in r²SCAN is typically 20 to 30% too narrow, by our tests."], "structure": {"cell": {"a": 5.024, "c": 11.407}, "sites": [["Ag", "2a", 0, 0, 0], ["Y", "2c", 0, 0.5, 0.25], ["Cr", "2b", 0, 0, 0.5], ["Cr", "2d", 0, 0.5, 0.75], ["O", "8g", 0.12, 0.2427, 0.4178], ["O", "8g", 0.1363, 0.7453, 0.8254]], "relaxed_in": "r²SCAN", "starting_structure": "a calculated one, made by putting other elements into a structure from the Materials Project or the Crystallography Open Database and relaxing it with the learned potential PET-OMat"}, "values": {"sites": {"Ag": {"Vzz_1e21_V_per_m2": -1.66, "asymmetry": 0.0}, "Y": {"Vzz_1e21_V_per_m2": -4.27, "asymmetry": 0.0}, "Cr1": {"Vzz_1e21_V_per_m2": 0.69, "asymmetry": 0.0, "isotope": "53Cr", "quadrupole_coupling_size_MHz": 2.5, "highest_NQR_line_MHz": 1.25}, "Cr2": {"Vzz_1e21_V_per_m2": 5.11, "asymmetry": 0.0, "isotope": "53Cr", "quadrupole_coupling_size_MHz": 18.5, "highest_NQR_line_MHz": 9.27}, "O1": {"Vzz_1e21_V_per_m2": 4.08, "asymmetry": 0.7, "Vzz_axis": "towards a neighbouring Cr", "isotope": "17O", "quadrupole_coupling_size_MHz": 2.52, "highest_NQR_line_MHz": 0.702}, "O2": {"Vzz_1e21_V_per_m2": 4.27, "asymmetry": 0.47, "Vzz_axis": "towards a neighbouring Cr", "isotope": "17O", "quadrupole_coupling_size_MHz": 2.65, "highest_NQR_line_MHz": 0.764}}}, "ground_state": {"method": "r²SCAN", "program": "dft", "energy_above_hull_meV_per_atom": 7, "magnetic_order": "none"}, "notes_on_the_results": {"notes": ["By Löwdin's projections, O1's p orbital along the axis of Vzz holds 1.51 electrons, and the two across it 1.63 each on average; O2's p orbital along the axis of Vzz holds 1.50 electrons, and the two across it 1.63 each on average. These counts move charge from anions to cations, so they compare only between sites with like neighbours, and to about 0.03 electron. In our tests an imbalance of under 0.2 electron followed the gradient poorly."]}, "run_times": {"this_property": ["r²SCAN single point with electric field gradients (12 atoms, 256 k-points): 18 s on 4 vCPUs (AMD EPYC).", "r²SCAN single point (12 atoms, 256 k-points): 23 s on 4 vCPUs (AMD EPYC).", "Together these used 2.7 vCPU-minutes."]}}